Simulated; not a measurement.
{"formula": "GaPaS4", "space_group": "I4_1/amd", "property": "refractive index and optical absorption", "method": {"name": "r²SCAN by independent particles, moved to HSE06's gap, without excitons, local fields, phonons or spin–orbit coupling", "program": "dft", "known_error": "In our tests on 54 crystals with direct gaps over 1.2 eV, it missed the refractive index measured below the gap by 3% on average, while Abbe numbers were about a quarter too high, and absorption near the edge was often only half the measured."}, "notes": ["If p, d or f levels of Pa form a band edge, spin–orbit coupling mixes them, which can shrink the spread between polarisations. r²SCAN misplaces the f levels of Pa, so the transitions from or to them are unreliable.", "The onsets share the error of HSE06's gap. In our three tests on gaps that end in an empty f level, HSE06 without spin–orbit coupling lay 0 to 1.1 eV above the measured optical gap.", "The remaining notes are on the crystal's structure and ground state.", "Few compounds of Pa have been made, so a missing competing phase is likelier than usual.", "The gap in r²SCAN is typically 20 to 30% too narrow, by our tests."], "caution": "Some of these results are doubtful; see the notes after them.", "values": {"refractive_index_at_long_wavelengths": 2.91, "electronic_permittivity": 8.49, "refractive_index_at_589_nm": 3.84, "refractive_index_at_589_nm_by_polarisation": {"across c": 3.81, "along c": 3.92}, "birefringence_at_long_wavelengths": 0.16, "birefringence_at_589_nm": 0.103, "abbe_number": null, "onset_of_direct_absorption_at_1_per_μm_eV": 1.86, "onset_above_band_gap_eV": 0.06, "onset_of_direct_absorption_at_10_per_μm_eV": 2.21, "direct_absorption_at_589_nm_per_μm": 3.4, "efficiency_of_an_ideal_solar_cell_0.5_μm_thick_by_direct_absorption_percent": 24.3}, "structure": {"origin_choice": 2, "cell": {"a": 8.546, "c": 7.909}, "sites": [["Ga", "4a", 0, 0.75, 0.125], ["Pa", "4b", 0, 0.25, 0.375], ["S", "16h", 0, 0.0655, 0.6717]], "relaxed_in": "r²SCAN", "starting_structure": "a calculated one from the Alexandria database"}, "ground_state": {"method": "r²SCAN", "program": "dft", "energy_above_hull_meV_per_atom": 64, "magnetic_order": "none"}, "notes_on_the_results": {"notes": ["Every transition is moved up by 0.61 eV, which makes the least direct gap 1.85 eV, as in HSE06. The band gap in HSE06 is 1.80 eV, and without phonons nothing is absorbed between the two.", "The transition across r²SCAN's least direct gap, at Γ, is allowed: its Kane energy 2|p|²/m is 1.34 eV, as a mean over polarisations (0.00 across c and 4.0 along c).", "Some polarisation reaches 1 per μm at 1.85 eV, and at 2.12 eV all of them do, a spread of 0.27 eV. By axis, it is first reached at 2.12 eV across c and 1.85 eV along c.", "Up to 9 eV, the mean ε₂, smoothed by 0.1 eV, has peaks of 11 at 2.9 eV, 6.3 at 5.2 eV and 6.5 at 7.9 eV.", "Light of 589 nm lies above the direct gap, so the index there is the real part of a complex one, which we haven't tested and which can change fast with the wavelength. The mean index rises by 0.0137 from 656 to 486 nm, for an Abbe number of 208.4, which doesn't count, since the crystal absorbs at or near those wavelengths.", "Sunlight (AM1.5G) offers 19.6 mA/cm² above the band gap of 1.80 eV, of which a film 500 nm thick on a mirror, with no reflection at its front, absorbs 17.6 by direct transitions. With only the radiative loss of a perfect absorber with that gap, a film's efficiency would be 24.3%.", "Spin–orbit coupling, which is left out, narrows the least direct gap by 0.06 eV, and may move the onsets by as much."]}, "run_times": {"this_property": ["HSE06 single point with band energies (12 atoms, 4×4×4 k-mesh, bands at 3 k-points): 80 s on 16 vCPUs (Intel Xeon).", "r²SCAN single point with independent-particle optics (12 atoms, 4×4×4 k-mesh, 128 bands, k·p interpolation between the k-points): 78 s on 4 vCPUs (Intel Xeon).", "r²SCAN single point with independent-particle optics (12 atoms, 4×4×4 k-mesh, 1 k-point for the optics, 43 empty bands): 17 s on 4 vCPUs (Intel Xeon).", "Together these used 28 vCPU-minutes."]}}